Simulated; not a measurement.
{"formula": "AuAsSe", "space_group": "P1", "property": "electric field gradients and quadrupole couplings", "method": {"name": "r²SCAN", "program": "dft", "known_error": "These runs use's own PAW data, which differ from the ground state's."}, "notes": ["The gradients are for atoms at rest. Vzz is the tensor's principal value of largest size. A coupling is the size of eQVzz/h, for the isotope's tabulated quadrupole moment Q (Stone, IAEA, INDC(NDS)-0833, 2021). A site's number counts its element's sites in the structure's order.", "Spin–orbit coupling is left out, which can move the gradients at and beside Au. In our tests it moved some heavy elements' by next to nothing, and Bi's in Bi₂Se₃ by over half.", "The remaining notes are on the crystal's structure and ground state.", "The crystal lies 107 meV per atom above another structure of this formula, one from our own calculations in space group Pbca."], "caution": "Some of these results are doubtful; see the notes after them.", "values": {"sites": {"Au1": {"Vzz_1e21_V_per_m2": -31.0, "asymmetry": 1.0, "isotope": "197Au", "quadrupole_coupling_size_MHz": 411, "highest_NQR_line_MHz": 237}, "Au2": {"Vzz_1e21_V_per_m2": 31.0, "asymmetry": 0.97, "Vzz_axis": "at 89° to its shortest bond (to As)", "isotope": "197Au", "quadrupole_coupling_size_MHz": 410, "highest_NQR_line_MHz": 235}, "As1": {"Vzz_1e21_V_per_m2": 19.8, "asymmetry": 0.69, "isotope": "75As", "quadrupole_coupling_size_MHz": 149, "highest_NQR_line_MHz": 79.9}, "As2": {"Vzz_1e21_V_per_m2": -26.8, "asymmetry": 0.39, "isotope": "75As", "quadrupole_coupling_size_MHz": 201, "highest_NQR_line_MHz": 103}, "Se1": {"Vzz_1e21_V_per_m2": -17.7, "asymmetry": 0.9}, "Se2": {"Vzz_1e21_V_per_m2": -23.8, "asymmetry": 0.51}}}, "structure": {"cell": {"a": 4.56, "b": 5.484, "c": 5.929, "alpha": 91.88, "beta": 108.95, "gamma": 102.67}, "sites": [["Au", "1a", 0, 0, 0], ["Au", "1a", 0.3057, 0.5525, 0.6572], ["As", "1a", 0.2543, 0.0371, 0.6865], ["As", "1a", 0.5389, 0.5416, 0.338], ["Se", "1a", 0.0589, 0.5144, 0.9878], ["Se", "1a", 0.7668, 0.9905, 0.3393]], "relaxed_in": "r²SCAN", "starting_structure": "a calculated one from the Alexandria database"}, "ground_state": {"method": "r²SCAN", "program": "dft", "energy_above_hull_meV_per_atom": 107, "magnetic_order": "none"}, "notes_on_the_results": {"notes": ["By Löwdin's projections in the DFT code, Au1's d orbitals hold 9.62 electrons, and dxy + dx²−y² − (dxz + dyz)/2 − dz² is +0.15, with z along the axis of Vzz; Au2's d orbitals hold 9.58 electrons, and dxy + dx²−y² − (dxz + dyz)/2 − dz² is −0.20, with z along the axis of Vzz. These counts move charge from anions to cations, so they compare only between sites with like neighbours, and to about 0.03 electron. A positive imbalance makes Vzz more positive, but uneven p orbitals, which aren't counted, often outweigh it.", "The gradient at Au1 and Au2 is less sure than the known error says. Those of linear gold(I) were 11 to 38% too small, and those of square-planar gold(III) up to 1.9 mm/s off, most of all where the measured one is near zero.", "At As1, As2, Se1 and Se2, a coarser mesh of k-points may change the gradient by up to a quarter, or by 0.04 × 10²¹ V/m² where it is small.", "Where the asymmetry is near 1, Vzz's sign and axis say little."]}, "run_times": {"this_property": ["r²SCAN single point with electric field gradients (6 atoms, 3,024 k-points): 57 s on 16 vCPUs (Intel Xeon).", "r²SCAN single point with electric field gradients on a coarser k-mesh as a check (6 atoms, 1,512 k-points): 56 s on 16 vCPUs (Intel Xeon).", "r²SCAN single point (6 atoms, 704 k-points): 32 s on 16 vCPUs (Intel Xeon).", "Together these used 39 vCPU-minutes."]}}